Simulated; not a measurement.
{"formula": "Cs4BeSb2", "space_group": "R-3m", "property": "refractive index and optical absorption", "method": {"name": "r²SCAN+rVV10 by independent particles, moved to HSE06's gap, without excitons, local fields, phonons or spin–orbit coupling", "program": "dft", "known_error": "In our tests on 54 crystals with direct gaps over 1.2 eV, it missed the refractive index measured below the gap by 3% on average, while Abbe numbers were about a quarter too high, and absorption near the edge was often only half the measured."}, "notes": ["If p, d or f levels of Sb form a band edge, spin–orbit coupling mixes them, which can brighten a weak or forbidden transition, though not one that parity forbids.", "The onsets share the error of HSE06's gap. In our tests on 150 semiconductors to which it gave 1 to 4 eV, HSE06 missed the measured gap by 0.3 eV on average, and was up to about 1 eV too narrow in ionic ones.", "The remaining notes are on the crystal's structure and ground state.", "The gap in r²SCAN+rVV10 is typically 20 to 30% too narrow, by our tests."], "caution": "Some of these results are doubtful; see the notes after them.", "structure": {"cell": {"a": 6.381, "c": 29.256}, "sites": [["Cs", "6c", 0, 0, 0.2077], ["Cs", "6c", 0, 0, 0.3634], ["Be", "3a", 0, 0, 0], ["Sb", "6c", 0, 0, 0.0775]], "relaxed_in": "r²SCAN+rVV10", "starting_structure": "a calculated one, made by putting other elements into a structure from the Materials Project or the Crystallography Open Database and relaxing it with the learned potential PET-OMat"}, "values": {"refractive_index_at_long_wavelengths": 2.28, "electronic_permittivity": 5.19, "refractive_index_at_589_nm": 2.86, "refractive_index_at_589_nm_by_polarisation": {"across c": 2.59, "along c": 3.33}, "birefringence_at_long_wavelengths": 0.29, "birefringence_at_589_nm": 0.734, "abbe_number": null, "onset_of_direct_absorption_at_1_per_μm_eV": 2.11, "onset_above_band_gap_eV": 0.38, "onset_of_direct_absorption_at_10_per_μm_eV": 2.34, "direct_absorption_at_589_nm_per_μm": 0.84, "efficiency_of_an_ideal_solar_cell_0.5_μm_thick_by_direct_absorption_percent": 16.4}, "ground_state": {"method": "r²SCAN+rVV10", "program": "dft", "energy_above_hull_meV_per_atom": 4, "magnetic_order": "none"}, "notes_on_the_results": {"notes": ["Every transition is moved up by 0.33 eV, which makes the least direct gap 1.92 eV, as in HSE06. The band gap in HSE06 is 1.73 eV, and without phonons nothing is absorbed between the two.", "The transition across r²SCAN+rVV10's least direct gap, at Γ, is forbidden or nearly so: its Kane energy 2|p|²/m is under 0.01 eV. The first transition at that point whose mean Kane energy is 1 eV or more lies 0.69 eV higher.", "The polarisations' onsets lie close together: their spread, from where one reaches 1 per μm to where all do, is 0.01 eV.", "Up to 9 eV, the mean ε₂, smoothed by 0.1 eV, has peaks of 4.1 at 2.5 eV, 6.6 at 3.1 eV and 6.9 at 4.5 eV.", "Light of 589 nm lies above the direct gap, so the index there is the real part of a complex one, which we haven't tested and which can change fast with the wavelength. The mean index doesn't rise from 656 nm to 486, where it is 2.63 and 2.29, so it has no Abbe number.", "Sunlight (AM1.5G) offers 21.5 mA/cm² above the band gap of 1.73 eV, of which a film 500 nm thick on a mirror, with no reflection at its front, absorbs 12.6 by direct transitions. With only the radiative loss of a perfect absorber with that gap, a film's efficiency would be 16.4%.", "Spin–orbit coupling, which is left out, narrows the least direct gap by 0.17 eV, and may move the onsets by as much. The absorption at 589 nm could then be much stronger."]}, "run_times": {"this_property": ["HSE06 single point with band energies (7 atoms, 49 k-points, bands at 5 k-points): 22 s on 16 vCPUs (Intel Xeon).", "r²SCAN+rVV10 single point with independent-particle optics (7 atoms, 49 k-points, 91 bands, k·p interpolation between the k-points): 56 s on 4 vCPUs (Intel Xeon).", "r²SCAN+rVV10 single point with independent-particle optics (7 atoms, 49 k-points, 1 k-point for the optics, 18 empty bands): 32 s on 4 vCPUs (Intel Xeon).", "Together these used 12 vCPU-minutes."]}}